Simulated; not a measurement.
{"formula": "Fe15Ni", "space_group": "Pm-3m", "property": "shifts of the vibrations at Γ with pressure", "method": {"name": "harmonic modes at Γ, from force constants by displacements in r²SCAN, in cells with 2% less and more volume, with the shape and atoms relaxed, in the same magnetic order", "program": "The DFT code, with our own scripts for the modes and their slopes", "known_error": "In our only test on a metal, Sb, the slope was nearly twice the measured one, while in 14 insulators without moments, half of 62 measured slopes, all under 10 cm⁻¹ per GPa, were met within 0.4."}, "notes": ["A Grüneisen parameter is −d ln ν/d ln V, and a slope is that times the frequency over the bulk modulus, both at zero pressure and 0 K.", "In our tests, two codes' Grüneisen parameters differed by up to 0.15 for lines above 170 cm⁻¹, and mostly by up to 0.4 for those from 90 to 150, and none under 90 was compared. For a line near 90 cm⁻¹ that pressure softens fast, they were −5.9 and −4.4.", "In our tests on 20 non-magnetic metals in r²SCAN, 1.5 times the k-points along each axis changed the highest line's Grüneisen parameter by 3% or less in 18, and by 10 and 14% in the other two.", "The k-points can move a metal's low modes far: in our tests a denser mesh raised one by half in one metal, and made a large imaginary one real in another.", "The remaining notes are on the crystal's structure and ground state.", "r²SCAN can give a metal moments that are too large, or that the real one lacks, and can choose the wrong order."], "caution": "Some of these results are doubtful; see the notes after them.", "values": {"highest_mode_slope_cm-1_per_GPa": 3.4, "highest_mode_gruneisen_parameter": 2.18, "least_gruneisen_parameter_of_modes_from_50_cm-1": 1.2, "modes": [{"frequency_cm-1": 163, "symmetry": "T1u", "allowed_in": "infrared", "gruneisen_parameter": 1.2, "slope_cm-1_per_GPa": 1.0, "kinetic_energy_and_motion": "Fe 88%"}, {"frequency_cm-1": 166, "symmetry": "T2u", "allowed_in": "neither Raman nor infrared", "gruneisen_parameter": 1.3, "slope_cm-1_per_GPa": 1.1, "kinetic_energy_and_motion": "Fe 100%"}, {"frequency_cm-1": 195, "symmetry": "T1g", "allowed_in": "neither Raman nor infrared", "gruneisen_parameter": 1.94, "slope_cm-1_per_GPa": 1.9, "kinetic_energy_and_motion": "Fe 100%"}, {"frequency_cm-1": 195, "symmetry": "T1u", "allowed_in": "infrared", "gruneisen_parameter": 1.9, "slope_cm-1_per_GPa": 1.9, "kinetic_energy_and_motion": "Fe 66%, Ni 34%"}, {"frequency_cm-1": 201, "symmetry": "T2u", "allowed_in": "neither Raman nor infrared", "gruneisen_parameter": 1.89, "slope_cm-1_per_GPa": 1.9, "kinetic_energy_and_motion": "Fe 100%"}, {"frequency_cm-1": 205, "symmetry": "T2g", "allowed_in": "Raman", "gruneisen_parameter": 1.76, "slope_cm-1_per_GPa": 1.8, "kinetic_energy_and_motion": "Fe 100%"}, {"frequency_cm-1": 219, "symmetry": "A2u", "allowed_in": "neither Raman nor infrared", "gruneisen_parameter": 1.47, "slope_cm-1_per_GPa": 1.6, "kinetic_energy_and_motion": "Fe 100%"}, {"frequency_cm-1": 233, "symmetry": "T1u", "allowed_in": "infrared", "gruneisen_parameter": 1.52, "slope_cm-1_per_GPa": 1.8, "kinetic_energy_and_motion": "Fe 78%, Ni 22%"}, {"frequency_cm-1": 241, "symmetry": "Eu", "allowed_in": "neither Raman nor infrared", "gruneisen_parameter": 1.38, "slope_cm-1_per_GPa": 1.7, "kinetic_energy_and_motion": "Fe 100%"}, {"frequency_cm-1": 244, "symmetry": "T1u", "allowed_in": "infrared", "gruneisen_parameter": 1.83, "slope_cm-1_per_GPa": 2.2, "kinetic_energy_and_motion": "Fe 93%"}, {"frequency_cm-1": 244, "symmetry": "T2g", "allowed_in": "Raman", "gruneisen_parameter": 1.89, "slope_cm-1_per_GPa": 2.3, "kinetic_energy_and_motion": "Fe 100%"}, {"frequency_cm-1": 256, "symmetry": "Eg", "allowed_in": "Raman", "gruneisen_parameter": 1.92, "slope_cm-1_per_GPa": 2.5, "kinetic_energy_and_motion": "Fe 100%"}, {"frequency_cm-1": 257, "symmetry": "T1u", "allowed_in": "infrared", "gruneisen_parameter": 1.9, "slope_cm-1_per_GPa": 2.5, "kinetic_energy_and_motion": "Fe 91%"}, {"frequency_cm-1": 268, "symmetry": "A1g", "allowed_in": "Raman", "gruneisen_parameter": 1.84, "slope_cm-1_per_GPa": 2.5, "kinetic_energy_and_motion": "Fe 100%"}, {"frequency_cm-1": 303, "symmetry": "T1u", "allowed_in": "infrared", "gruneisen_parameter": 1.7, "slope_cm-1_per_GPa": 2.6, "kinetic_energy_and_motion": "Fe 97%"}, {"frequency_cm-1": 307, "symmetry": "T1u", "allowed_in": "infrared", "gruneisen_parameter": 2.23, "slope_cm-1_per_GPa": 3.4, "kinetic_energy_and_motion": "Fe 93%"}, {"frequency_cm-1": 313, "symmetry": "T2u", "allowed_in": "neither Raman nor infrared", "gruneisen_parameter": 2.18, "slope_cm-1_per_GPa": 3.4, "kinetic_energy_and_motion": "Fe 100%"}], "bulk_modulus_GPa": 199}, "structure": {"cell": {"a": 5.709}, "sites": [["Fe", "1a", 0, 0, 0], ["Fe", "3c", 0, 0.5, 0.5], ["Fe", "3d", 0.5, 0, 0], ["Fe", "8g", 0.2505, 0.2505, 0.2505], ["Ni", "1b", 0.5, 0.5, 0.5]], "relaxed_in": "r²SCAN", "starting_structure": "a guess, made by putting other elements into another crystal's structure, and relaxing or resizing it with learned potentials"}, "ground_state": {"method": "r²SCAN", "program": "dft", "energy_above_hull_meV_per_atom": 0, "magnetic_order": "ferromagnetic"}, "notes_on_the_results": {"notes": ["If it's really a metal, free electrons largely hide the infrared lines.", "A separate calculation of its harmonic spectrum, by frozen waves, found no imaginary mode at its own wavevectors."]}, "run_times": {"this_property": ["r²SCAN relaxation in a fixed cell, 3 runs (16 atoms, 500 k-points, spin-polarised, 3 steps): 22 to 33 s each on 16 vCPUs (AMD EPYC), summing to 86 s.", "r²SCAN finite-difference Γ-point phonons with their ground state, 3 runs (16 atoms, 500 k-points, spin-polarised): 9.2 to 13 min each on 16 vCPUs (Intel Xeon), summing to 32 min.", "Together these used 8.9 vCPU-hours."]}}